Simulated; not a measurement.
{"formula": "Au6SnSb2", "space_group": "Fdd2", "property": "relaxed structure and formation energy", "method": {"name": "r²SCAN", "program": "dft", "known_error": "On compounds other than oxides and halides in our tests, it missed measured formation enthalpies by 0.06 eV per atom and volumes by 1.6% on average. Its competing phases and elements may have used any of our builds. Put on one zero, their energies agreed within 0.13 meV per atom in nine of ten, but about one magnetic run in fifty ended in another state."}, "notes": ["A learned potential took the relaxation's first steps, and DFT finished it. No distortion of lower symmetry was looked for, except any that an order of spins or orbitals brings, so the crystal may be unstable against one.", "The values with spin–orbit coupling rest on a further run, with no atom moved. All the others leave it out.", "The hull is built from a list of measured and predicted phases of these elements, in the same method. Most of those were relaxed by a learned potential and then loosely by DFT, which in a few left the potential's cell as it was.", "In our tests the cohesive energies of 22 transition metals missed by 0.4 eV per atom on average, and a compound carries its elements' errors in proportion.", "The states at the Fermi level are averaged over about 0.1 eV.", "A label such as Au1 counts that element's sites, in the structure's order.", "The formation energy is relative to fcc Au, grey Sn and rhombohedral Sb.", "Our list of phases has no other structure of this formula, so none was compared.", "r²SCAN puts grey tin, the reference for Sn, about 0.1 eV per atom too far below white tin, the metal (against the real difference in Mehl et al., arXiv:2010.07168). So a metal's formation energy can be about 0.1 eV too high for each Sn atom, as our fit to measured intermetallics also finds, with a wide scatter. That changes its energy above the hull only where elemental Sn is a competing phase."], "values": {"formation_energy_eV_per_atom": 0.02, "energy_above_hull_meV_per_atom": 69, "cohesive_energy_eV_per_atom": 3.19, "band_gap_eV": 0.0, "states_at_fermi_level_per_eV_per_atom": 0.32, "unenhanced_sommerfeld_coefficient_mJ_per_K2_per_mol_of_atoms": 0.76, "density_g_per_cm3": 13.0, "volume_Å3_per_atom": 21.92, "magnetic_order": "none", "formation_energy_with_spin_orbit_eV_per_atom": 0.025, "band_gap_with_spin_orbit_eV": 0.0, "states_at_fermi_level_with_spin_orbit_per_eV_per_atom": 0.33, "dimensions_of_bonding": 3, "is_polar": true, "nearest_neighbours_Å": {"Au–Sb": 2.71, "Au–Sn": 2.74, "Au–Au": 2.76}, "neighbours": {"Au1": "2 Sb at 2.71 and 2.75 Å, 1 Sn at 2.74 Å and 4 Au (3 at 2.76 to 2.86 and 1 at 3.45 Å)", "Au2": "4 Au at 2.76 to 2.99 Å, 2 Sb at 2.76 and 2.89 Å and 2 Sn at 3.05 and 3.10 Å", "Au3": "1 Sn at 2.75 Å, 3 Sb (1 at 2.85, 1 at 2.95 and 1 at 3.14 Å) and 4 Au (1 at 2.86, 2 at 2.88 and 1 at 2.99 Å)", "Sn": "8 Au at 2.74 to 3.10 Å and 2 Sb at 3.55 Å", "Sb": "7 Au at 2.71 to 3.14 Å and 1 Sn at 3.55 Å"}, "lowest_mixture_of_other_formulas": [{"formula": "Au", "share_of_atoms": 0.444}, {"formula": "AuSb2", "space_group": "Pa-3", "share_of_atoms": 0.333, "formation_energy_eV_per_atom": -0.059, "structure_is_from": "the Materials Project"}, {"formula": "AuSn", "space_group": "P6_3/mmc", "share_of_atoms": 0.222, "formation_energy_eV_per_atom": -0.13, "structure_is_from": "the Materials Project"}], "energy_above_that_mixture_meV_per_atom": 69}, "structure": {"cell": {"a": 12.511, "b": 17.987, "c": 7.014}, "sites": [["Au", "16b", 0.0312, 0.0933, 0], ["Au", "16b", 0.0688, 0.1616, 0.3569], ["Au", "16b", 0.1009, 0.0385, 0.6384], ["Sn", "8a", 0, 0, 0.3044], ["Sb", "16b", 0.0058, 0.3066, 0.2189]], "relaxed_in": "r²SCAN", "before_relaxation": {"source": "a calculated one from the Alexandria database", "space_group": "Fdd2", "cell": {"a": 12.691, "b": 17.818, "c": 7.165}, "sites": [["Au", "16b", 0.0325, 0.0945, 0], ["Au", "16b", 0.071, 0.1607, 0.3591], ["Au", "16b", 0.1011, 0.0389, 0.6418], ["Sn", "8a", 0, 0, 0.3071], ["Sb", "16b", 0.0066, 0.3054, 0.2174]]}}, "notes_on_the_results": {"notes": ["No lower state came from starting with parallel or opposed spins."]}, "run_times": {"relaxation_and_ground_state": ["The learned potential PET-MAD, first guess at the structure, which DFT may not use (18 atoms): 10 s on 4 vCPUs (AMD EPYC).", "r²SCAN single point, 3 runs (18 atoms): from 51 s (5×5×5 k-mesh, light settings) to 86 s (96 k-points, light settings) on 4 vCPUs (Intel Xeon), summing to 3.3 min.", "r²SCAN single point, 9 runs: from 16 s (18 atoms, 5×5×5 k-mesh, spin-polarised, light settings) to 1.7 min (36 atoms, 48 k-points, spin-polarised, light settings) on 16 vCPUs (Intel Xeon), summing to 8.6 min.", "r²SCAN relaxation, 2 runs (18 atoms): 64 s (240 k-points, 5 steps) and 67 s (96 k-points, 6 steps) on 16 vCPUs (Intel Xeon).", "r²SCAN single point with band energies (18 atoms, 144 k-points, bands at 110 k-points): 1.7 min on 16 vCPUs (Intel Xeon).", "r²SCAN single point with density of states (18 atoms, 4×4×4 k-mesh, 8×8×8 k-mesh for the density of states): 62 s on 16 vCPUs (Intel Xeon).", "r²SCAN+SOC single point with density of states (18 atoms, 4×4×4 k-mesh, 8×8×8 k-mesh for the density of states): 3.2 min on 16 vCPUs (Intel Xeon).", "Together these used 4.7 vCPU-hours."]}}